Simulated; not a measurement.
{"formula": "SrZn2Ga5", "space_group": "Immm", "property": "optical response and colour of a metal", "method": {"name": "r²SCAN", "program": "dft", "known_error": "In our tests on 21 metals, its reflectance near 633 nm missed the measured one by 4 percentage points in the median, but by 19 to 28 in copper, TiN and AuAl₂, and in an earlier test by 38 in VN."}, "notes": ["The spectrum is that of independent particles, without local fields or spin–orbit coupling. The free electrons' damping isn't calculated, but taken as 0.1 eV. The transitions between bands are smeared by 0.1 eV, and their lifetimes, which would smooth peaks and dips, are left out.", "A reflectance is a flat surface's at normal incidence, and the colour is that of its mirror reflection in daylight. They and ε are means over polarisations. The film is free-standing and has that mean ε, and the sunlight is AM1.5G. The sphere is far smaller than the wavelength, and a value for a range is a mean over photon energy.", "The lowest plasmon is taken as the first energy at which ε₁ rises through zero with an ε₂ under 2, or under 5 if that zero is sharp. The strongest peak of energy loss can lie far higher. Over 8 eV ε₁ often grazes zero, so the plasmon can be many eV wide, and another zero could have counted. Its energy hasn't been tested against measurement."], "structure": {"cell": {"a": 4.367, "b": 7.024, "c": 10.113}, "sites": [["Sr", "2a", 0, 0, 0], ["Zn", "4j", 0.5, 0, 0.2518], ["Ga", "2d", 0.5, 0, 0.5], ["Ga", "8l", 0, 0.1853, 0.3643]], "relaxed_in": "r²SCAN", "starting_structure": "a calculated one from the Alexandria database"}, "values": {"unscreened_plasma_energy_of_free_electrons_eV": 5.07, "least_unscreened_plasma_energy_over_polarisations_eV": 3.63, "polarisation_of_plasmon_and_onset": "along a", "lowest_plasmon_eV": 12.83, "interband_onset_eV": null, "reflectance_percent": {"450 nm": 74, "550 nm": 74, "633 nm": 74, "650 nm": 73}, "permittivity_at_633_nm": {"ε1": -21, "ε2": 40}, "interband_ε2": {"0.5 eV": 40, "0.75 eV": 40, "1 eV": 67, "1.25 eV": 83, "1.5 eV": 61, "2 eV": 37, "3 eV": 14, "5 eV": 3.9}, "plasmonic_quality_−ε1/ε2_at_633_nm": 0.53, "colour_CIELAB": {"L*": 89, "a*": 0, "b*": 0, "C*": 0}, "sunlight_absorbed_by_an_opaque_piece_percent": 27, "daylight_through_a_10_nm_film_percent": 11, "width_of_hyperbolic_range_eV": 0.08, "absorption_of_a_small_sphere_in_water_um2_per_um3": {"400 to 700 nm": 8.1, "700 to 1350 nm": 2.0}, "mean_interband_ε2_from_800_to_2500_nm": 60}, "ground_state": {"method": "r²SCAN", "program": "dft", "energy_above_hull_meV_per_atom": 88, "magnetic_order": "none"}, "notes_on_the_results": {"notes": ["The free electrons' plasma energy is 5.07 eV (6.8 along a, 3.6 along b and 4.3 along c). The plasmon is given for light polarised along a, where the crystal conducts best. That polarisation's ε₁ first rises through zero at 1.02 eV, but with an ε₂ of 63 that is too damped to count as a plasmon. The lowest zero that is sharp, or has little loss, is the plasmon at 12.83 eV.", "Up to 8 eV, the mean ε₂ of the transitions between bands has a local peak of 83 at 1.2 eV. For light polarised along a, the ε₂ of the transitions between bands is already over 1 at 0.3 eV, the lowest energy that is looked at, so no onset is given. A clear window, in which it stays under 1 just above the plasmon, is looked for only where the plasmon lies under 5 eV.", "At 633 nm, by axis, ε is −31 + 39i along a, −10 + 39i along b and −21 + 41i along c. Depending on the polarisation, it reflects 79% along a, 68% along b and 74% along c, a contrast of 10 points by the unrounded values.", "The absorption of a small sphere of it in water has no strong, clear peak between 0.5 and 5 eV, but rises to 68 μm² per μm³ by 5 eV. The sphere's plasmon needs ε₁ near −3.5 and a small ε₂.", "From 0.59 eV to 0.67 eV the crystal is hyperbolic: ε₁ is negative for one polarisation and positive for another, and in both larger in size than ε₂. The loss matters least at 0.61 eV, where ε is −81 + 71i along a, 24 + 20i along b and 21 + 56i along c. Its lower end is set by the positive ε₁, and just beyond it ε is 19 + 21i along b. Its upper end is set by the negative ε₁, and just beyond it ε is −59 + 60i along a."]}, "run_times": {"this_property": ["r²SCAN single point with independent-particle optics (8 atoms, 360 k-points, 101 bands, k·p interpolation between the k-points): 98 s on 4 vCPUs (AMD EPYC)."]}}